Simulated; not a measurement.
{"material": "amorphous SiO₂/largely crystalline HfO₂ with an oxide layer of 75% Y and 25% Mg", "family": "dipole layers between amorphous silica and largely crystalline hafnia", "design": {"dopant": "Mg", "codopant": "Y", "share": 75}, "added_cations_1e14_per_cm2": {"Mg": 1.81, "Y": 5.44}, "method": "Learned potentials made this structure. NEP89 quenched the two films, and PET-MAD relaxed them, and then, with every mass set to 25 u, melted the middle of the stack at 5000 K, held it at 3200 K for 4.5 ps, cooled it to 1400 K in 9 ps and then to 100 K, and relaxed it. r²SCAN at 500 eV (PAW, Γ point, dipole correction) then relaxed it for up to 12 steps, towards 0.12 eV/Å. Atoms tagged 0 stayed where the potentials put them, and those tagged 2 moved as one body. The undoped stacks' and crystalline oxides' values were calculated beforehand in the DFT code, with the same PAW files. A threshold shift is the vacuum step of a blank, which is the same stack with a layer of HfO₂, less this stack's.", "check_against_measurements": "This method missed its check: for six elements, differences between mean shifts were 0.32 V off, where 0.25 was allowed and predicting no change gives 0.44. That supports a large change's direction, and not its size. The other quantities are unchecked. Measured with Y alone, in other stacks: −0.14 V for 0.1 nm of its oxide, and −0.22 V for 0.7 nm (Zheng et al., IEEE Transactions on Electron Devices, 2022).", "limits": "There is no silicon channel, gate metal or fixed charge, and the layer was put at the interface by hand. The potentials have no explicit long-range electrostatics. PET-MAD's energies favour large dipoles more than r²SCAN's do, so it probably exaggerates differences between layers. The slab's free faces can set its gap. The melt's height is fixed by an assumed volume for each oxide, which the added thickness mostly repeats.", "note": "This is one small glass. Its step scatters from glass to glass by 0.6 to 1.2 V, depending on the layer, so only the mean of many is a prediction. A state's shares are as the DFT code divides it among the atoms, and another division would give other shares.", "zero_of_the_shifts": "The blank only adds HfO₂ to HfO₂, which should shift nothing, yet its vacuum step lies 0.26 ± 0.05 V from that of the stack with no layer, for an unknown cause. So the zero of these shifts is unsure by about that much, and those from the blank were mostly more negative than the measured ones.", "threshold_shift_of_all_cells_V": {"mean": -0.417, "standard_error": 0.074, "cells": 127, "mean_from_the_stack_with_no_layer": -0.151}, "r2SCAN": {"vacuum_step_hafnia_less_silica_eV": 0.608, "slab_gap_eV": 3.423, "highest_filled_state_shares": {"Si": 0.0, "O": 0.95, "Hf": 0.05, "Y": 0.0, "Mg": 0.0}, "lowest_empty_state_shares": {"Si": 0.32, "O": 0.63, "Hf": 0.01, "Y": 0.04, "Mg": 0.0}, "threshold_shift_V": -1.229, "largest_force_left_eV_per_angstrom": 0.114, "dopants": {"Mg": {"effective_coordination_number": 3.96, "oxygen_bond_angstrom": 1.971, "share_of_its_oxygens_on_Si": 0.11, "share_of_its_oxygens_on_Hf": 1.0}, "Y": {"effective_coordination_number": 4.79, "oxygen_bond_angstrom": 2.241, "share_of_its_oxygens_on_Si": 0.67, "share_of_its_oxygens_on_Hf": 0.5}}, "Si_O_Si_bridges": 39, "oxygens_on_one_Si": 18, "O_O_bonds": 0}, "structure_from_the_learned_potentials": {"cell_angstrom": [10.5, 10.5, 29.0], "elements": "Si O O Si Si O O O O Si O O O Si O Si O Si O O O O Si O Si Si Si Si O O Si O O O Si Si Si Si O O O O Si O O O Si O O O O O O O O Si O O O O O O O O O Si O Si O Si O Si O O O Hf O O Hf O Hf Hf Hf O O Hf Hf O Hf O O O Hf O Hf O O O O O Hf Hf O O Hf O Hf O O O O O O Hf Hf O O Hf O O O O O Hf O Hf O O O Hf O Hf O O O Hf Hf O O Hf O O O O O O O Y O O Y Mg Y O Y O O O Y Y O O Mg", "tags": "0111101011101010110111000111001100110100100001010011111111011110001000012122112121212112222112111121222122111121111221221211222222122112121121211111111111111111111", "positions_angstrom": [[6.169, 8.598, 8.436], [1.206, 1.966, 11.452], [9.665, 3.188, 9.617], [0.15, 0.71, 11.542], [8.133, 6.353, 11.926], [3.147, 6.063, 6.677], [10.372, 8.273, 9.712], [7.966, 6.501, 5.934], [5.304, 8.126, 9.701], [2.071, 0.788, 15.518], [8.176, 5.019, 10.923], [3.481, 0.656, 8.097], [5.993, 8.972, 12.053], [1.668, 5.991, 7.367], [7.037, 10.483, 14.266], [1.436, 3.488, 6.068], [9.473, 6.537, 12.809], [2.538, 2.807, 11.104], [7.749, 8.847, 8.628], [3.6, 8.336, 18.024], [5.33, 1.255, 10.065], [1.6, 7.335, 11.361], [9.06, 3.06, 6.414], [9.16, 4.525, 7.058], [2.323, 1.757, 8.285], [9.612, 4.327, 10.77], [4.27, 4.994, 11.903], [0.829, 6.983, 9.995], [2.502, 4.258, 5.055], [5.231, 5.897, 5.277], [8.824, 7.877, 9.353], [0.165, 5.549, 10.389], [0.892, 1.212, 8.806], [1.892, 6.64, 8.847], [4.873, 8.139, 11.269], [8.115, 4.06, 16.605], [6.396, 6.218, 6.421], [2.073, 8.686, 12.229], [6.425, 4.864, 7.358], [9.197, 1.808, 7.447], [8.936, 10.009, 16.53], [5.918, 7.503, 7.277], [6.14, 3.351, 6.781], [2.119, 2.193, 6.732], [5.834, 2.175, 7.851], [2.796, 2.764, 9.486], [3.899, 4.96, 5.704], [2.064, 7.985, 13.682], [10.445, 3.09, 5.473], [4.702, 3.563, 6.032], [7.776, 7.659, 15.665], [5.253, 3.948, 11.059], [2.684, 4.417, 11.498], [10.122, 3.905, 12.238], [3.51, 9.026, 11.574], [5.271, 2.327, 11.282], [4.318, 4.792, 13.491], [9.529, 0.686, 10.235], [7.493, 2.953, 5.899], [4.399, 6.559, 11.511], [6.796, 6.328, 12.75], [1.0, 9.856, 11.819], [6.326, 1.744, 12.339], [9.209, 6.753, 8.265], [0.376, 6.528, 6.447], [5.028, 0.92, 8.515], [8.137, 7.574, 10.781], [9.854, 1.72, 8.93], [5.696, 10.062, 8.015], [9.309, 6.097, 6.817], [1.32, 4.409, 7.428], [0.406, 5.619, 16.96], [7.327, 10.131, 22.127], [5.519, 8.976, 20.3], [2.073, 2.396, 23.893], [5.577, 3.767, 22.418], [0.444, 6.99, 16.06], [8.837, 1.497, 18.912], [3.829, 6.351, 23.52], [2.047, 8.581, 20.189], [2.077, 3.766, 22.42], [6.708, 9.411, 15.93], [9.076, 9.017, 22.42], [3.669, 0.629, 18.579], [5.58, 5.205, 23.944], [7.314, 2.735, 19.705], [0.118, 7.576, 19.738], [7.325, 7.605, 21.936], [0.329, 6.352, 23.52], [0.324, 7.604, 21.936], [9.077, 7.647, 23.893], [8.826, 7.12, 18.49], [3.289, 4.14, 15.285], [5.578, 10.456, 23.943], [9.824, 1.188, 17.212], [0.492, 1.199, 15.39], [0.423, 8.649, 18.139], [9.102, 3.619, 20.338], [2.074, 7.646, 23.895], [1.515, 4.006, 14.186], [2.076, 9.016, 22.422], [7.328, 6.352, 23.519], [3.822, 7.604, 21.937], [6.848, 9.118, 18.023], [0.327, 1.103, 23.518], [0.327, 10.13, 22.13], [0.116, 2.348, 19.846], [9.464, 5.008, 16.632], [1.858, 3.401, 20.288], [2.871, 0.494, 14.17], [0.323, 2.354, 21.934], [4.038, 3.837, 17.717], [3.338, 5.708, 19.432], [2.237, 4.283, 18.579], [7.282, 7.972, 19.604], [9.077, 10.455, 23.944], [3.82, 2.354, 21.934], [4.596, 1.925, 17.274], [0.328, 4.881, 22.13], [2.078, 10.454, 23.944], [0.729, 0.689, 18.746], [5.574, 2.397, 23.889], [5.847, 6.624, 19.298], [4.018, 7.474, 19.79], [2.08, 5.204, 23.945], [3.827, 1.103, 23.518], [9.074, 2.397, 23.889], [3.827, 4.88, 22.13], [5.574, 7.646, 23.892], [9.077, 3.768, 22.418], [6.109, 1.563, 18.59], [7.328, 1.103, 23.516], [3.826, 10.13, 22.13], [4.84, 2.8, 15.318], [2.673, 2.047, 16.355], [5.576, 9.018, 22.419], [2.168, 9.835, 18.471], [7.322, 2.356, 21.933], [5.745, 3.767, 20.317], [9.364, 8.059, 16.798], [9.078, 5.206, 23.944], [9.09, 8.749, 20.35], [7.328, 4.883, 22.128], [8.805, 2.613, 16.103], [9.615, 0.969, 12.754], [7.294, 4.004, 18.019], [2.08, 9.911, 16.411], [3.157, 7.966, 15.735], [3.992, 5.944, 15.731], [5.202, 8.328, 15.177], [0.924, 5.743, 12.917], [5.446, 10.264, 18.848], [6.07, 6.25, 14.724], [0.694, 5.873, 18.585], [4.979, 1.039, 14.117], [0.478, 3.115, 18.066], [7.2, 4.603, 15.439], [3.761, 2.07, 11.915], [10.125, 2.733, 14.121], [7.562, 10.387, 12.269], [1.76, 4.828, 16.602], [5.236, 0.311, 16.24], [5.364, 4.848, 18.792]]}, "structure_after_r2SCAN": {"cell_angstrom": [10.5, 10.5, 29.0], "elements": "Si O O Si Si O O O O Si O O O Si O Si O Si O O O O Si O Si Si Si Si O O Si O O O Si Si Si Si O O O O Si O O O Si O O O O O O O O Si O O O O O O O O O Si O Si O Si O Si O O O Hf O O Hf O Hf Hf Hf O O Hf Hf O Hf O O O Hf O Hf O O O O O Hf Hf O O Hf O Hf O O O O O O Hf Hf O O Hf O O O O O Hf O Hf O O O Hf O Hf O O O Hf Hf O O Hf O O O O O O O Y O O Y Mg Y O Y O O O Y Y O O Mg", "tags": "0111101011101010110111000111001100110100100001010011111111011110001000012122112121212112222112111121222122111121111221221211222222122112121121211111111111111111111", "positions_angstrom": [[6.169, 8.598, 8.436], [1.155, 1.922, 11.429], [9.65, 3.181, 9.601], [0.098, 0.672, 11.538], [8.06, 6.289, 11.92], [3.147, 6.063, 6.677], [10.348, 8.247, 9.731], [7.966, 6.501, 5.934], [5.288, 8.133, 9.699], [1.848, 0.663, 15.533], [8.136, 4.968, 10.903], [3.481, 0.656, 8.097], [5.943, 8.895, 12.092], [1.668, 5.991, 7.367], [6.88, 10.417, 14.36], [1.436, 3.488, 6.068], [9.413, 6.477, 12.782], [2.485, 2.772, 11.107], [7.749, 8.847, 8.628], [3.344, 8.206, 18.07], [5.316, 1.255, 10.064], [1.56, 7.29, 11.37], [9.06, 3.06, 6.414], [9.16, 4.525, 7.058], [2.323, 1.757, 8.285], [9.588, 4.304, 10.773], [4.204, 4.952, 11.933], [0.806, 6.948, 10.001], [2.502, 4.258, 5.055], [5.231, 5.897, 5.277], [8.801, 7.858, 9.371], [0.137, 5.514, 10.358], [0.892, 1.212, 8.806], [1.892, 6.64, 8.847], [4.83, 8.092, 11.27], [7.904, 3.966, 16.626], [6.396, 6.218, 6.421], [2.016, 8.638, 12.246], [6.425, 4.864, 7.358], [9.197, 1.808, 7.447], [8.7, 9.875, 16.579], [5.918, 7.503, 7.277], [6.14, 3.351, 6.781], [2.119, 2.193, 6.732], [5.834, 2.175, 7.851], [2.78, 2.762, 9.486], [3.899, 4.96, 5.704], [1.977, 7.908, 13.686], [10.445, 3.09, 5.473], [4.702, 3.563, 6.032], [7.547, 7.552, 15.7], [5.202, 3.892, 11.126], [2.63, 4.371, 11.508], [10.076, 3.862, 12.238], [3.457, 8.968, 11.582], [5.214, 2.27, 11.327], [4.191, 4.774, 13.521], [9.522, 0.666, 10.203], [7.493, 2.953, 5.899], [4.352, 6.506, 11.483], [6.726, 6.235, 12.744], [0.945, 9.814, 11.826], [6.225, 1.651, 12.399], [9.209, 6.753, 8.265], [0.376, 6.528, 6.447], [5.028, 0.92, 8.515], [8.087, 7.509, 10.767], [9.854, 1.72, 8.93], [5.696, 10.062, 8.015], [9.309, 6.097, 6.817], [1.32, 4.409, 7.428], [0.205, 5.514, 16.974], [7.042, 9.971, 22.167], [5.243, 8.826, 20.337], [1.788, 2.236, 23.933], [5.292, 3.607, 22.457], [0.258, 6.891, 16.08], [8.578, 1.38, 18.91], [3.544, 6.19, 23.56], [1.774, 8.442, 20.22], [1.792, 3.606, 22.46], [6.501, 9.301, 16.003], [8.791, 8.857, 22.46], [3.4, 0.497, 18.595], [5.295, 5.045, 23.984], [7.048, 2.604, 19.745], [-0.15, 7.448, 19.783], [7.04, 7.445, 21.976], [0.044, 6.192, 23.56], [0.039, 7.444, 21.976], [8.792, 7.487, 23.933], [8.566, 6.999, 18.523], [3.135, 4.047, 15.36], [5.294, 10.295, 23.983], [9.572, 1.077, 17.239], [0.27, 1.086, 15.392], [0.16, 8.53, 18.183], [8.828, 3.468, 20.374], [1.789, 7.485, 23.935], [1.397, 3.948, 14.194], [1.791, 8.856, 22.461], [7.044, 6.192, 23.559], [3.537, 7.444, 21.977], [6.563, 8.983, 18.066], [0.042, 0.943, 23.558], [0.042, 9.97, 22.17], [-0.148, 2.219, 19.881], [9.244, 4.943, 16.64], [1.58, 3.276, 20.325], [2.665, 0.384, 14.183], [0.038, 2.194, 21.974], [3.779, 3.699, 17.707], [3.099, 5.558, 19.458], [1.981, 4.148, 18.625], [7.014, 7.83, 19.654], [8.792, 10.295, 23.983], [3.535, 2.194, 21.974], [4.364, 1.781, 17.307], [0.044, 4.721, 22.17], [1.793, 10.294, 23.984], [0.48, 0.58, 18.738], [5.289, 2.237, 23.929], [5.587, 6.485, 19.341], [3.75, 7.329, 19.844], [1.795, 5.044, 23.985], [3.542, 0.943, 23.558], [8.789, 2.237, 23.929], [3.542, 4.72, 22.17], [5.29, 7.486, 23.931], [8.792, 3.608, 22.458], [5.857, 1.401, 18.632], [7.043, 0.943, 23.556], [3.541, 9.97, 22.17], [4.636, 2.671, 15.336], [2.452, 1.923, 16.362], [5.291, 8.858, 22.459], [1.898, 9.697, 18.498], [7.037, 2.196, 21.973], [5.477, 3.626, 20.328], [9.146, 7.921, 16.836], [8.793, 5.045, 23.983], [8.818, 8.61, 20.388], [7.043, 4.722, 22.168], [8.615, 2.537, 16.109], [9.547, 0.938, 12.737], [7.076, 3.862, 18.031], [1.851, 9.787, 16.432], [2.994, 7.868, 15.787], [3.836, 5.846, 15.796], [5.008, 8.236, 15.17], [0.873, 5.718, 12.967], [5.156, 10.113, 18.896], [5.904, 6.175, 14.72], [0.471, 5.773, 18.6], [4.79, 0.911, 14.144], [0.211, 3.019, 18.109], [6.987, 4.513, 15.461], [3.689, 1.999, 11.912], [10.011, 2.7, 14.16], [7.493, 10.317, 12.415], [1.546, 4.702, 16.626], [4.985, 0.176, 16.253], [5.098, 4.719, 18.809]]}, "run_times": ["melt and quench of 2 cells with the learned potential PET-MAD, 64 runs (163 atoms): 2,088 to 6,359 s each on 4 vCPUs (AMD EPYC, Intel Xeon).", "r²SCAN relaxation, 127 runs (163 atoms): 118 to 863 s each on 16 vCPUs (AMD EPYC, Intel Xeon).", "HSE06 single point, 4 runs (163 atoms): 732 to 803 s each on 16 vCPUs (AMD EPYC, Intel Xeon)."]}